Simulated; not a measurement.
{"formula": "Mg2P2Se6", "space_group": "R-3", "property": "infrared spectrum", "method": {"name": "r²SCAN+rVV10, from the harmonic vibrations at Γ and the Born charges, with the response to a field in r²SCAN", "program": "dft", "known_error": "In our tests of r²SCAN on 200 measured infrared and Raman lines of 41 crystals, half of the frequencies were within 1.6% and nine in ten within 7%, soft ones worst, but no intensity was compared with a measurement."}, "notes": ["By symmetry, the optical modes are 5Ag + 5Eg, seen in Raman spectra alone; and 4Au + 4Eu, seen in infrared spectra alone.", "The lines are at their harmonic, transverse frequencies. Stability away from Γ wasn't calculated. Intensities are areas, averaged over directions and for a mole of the formula as it's written. A relative one has the largest as 100, and is null where symmetry forbids the line. Brackets give the direction of the field that is absorbed. Only the main shares of the kinetic energy are given. A line with no motion named may still stretch bonds.", "The remaining notes are on the crystal's structure and ground state.", "The gap in r²SCAN+rVV10 is typically 20 to 30% too narrow, by our tests."], "values": {"infrared_active_lines": 8, "strongest_line_cm-1": 215, "its_intensity_km_per_mol": 1326, "total_intensity_km_per_mol": 2370, "highest_polar_longitudinal_frequency_cm-1": 457, "lines": [{"frequency_cm-1": 57, "symmetry": "Ag", "relative_intensity": null, "raman_active": true, "kinetic_energy": "Se 86%", "motion": "turns P₂Se₆ groups"}, {"frequency_cm-1": 88, "symmetry": "Eg", "relative_intensity": null, "raman_active": true, "kinetic_energy": "Se 93%", "motion": "turns P₂Se₆ groups"}, {"frequency_cm-1": 109, "symmetry": "Au (∥ c)", "relative_intensity": 0, "raman_active": false, "kinetic_energy": "Se 100%", "motion": "bends P₂Se₆ groups"}, {"frequency_cm-1": 112, "symmetry": "Eu (⊥ c)", "relative_intensity": 1, "raman_active": false, "kinetic_energy": "Se 98%", "motion": "bends P₂Se₆ groups"}, {"frequency_cm-1": 126, "symmetry": "Eg", "relative_intensity": null, "raman_active": true, "kinetic_energy": "Se 92%", "motion": "bends P₂Se₆ groups"}, {"frequency_cm-1": 146, "symmetry": "Eu (⊥ c)", "relative_intensity": 1, "raman_active": false, "kinetic_energy": "Se 86%", "motion": "bends P₂Se₆ groups"}, {"frequency_cm-1": 149, "symmetry": "Au (∥ c)", "relative_intensity": 0, "raman_active": false, "kinetic_energy": "Se 50%, P 33%, Mg 18%", "motion": "bends P₂Se₆ groups"}, {"frequency_cm-1": 149, "symmetry": "Ag", "relative_intensity": null, "raman_active": true, "kinetic_energy": "Se 99%", "motion": "bends P₂Se₆ groups"}, {"frequency_cm-1": 165, "symmetry": "Eg", "relative_intensity": null, "raman_active": true, "kinetic_energy": "Se 89%", "motion": "bends P₂Se₆ groups"}, {"frequency_cm-1": 215, "symmetry": "Eu (⊥ c)", "relative_intensity": 100, "raman_active": false, "kinetic_energy": "Mg 84%, Se 16%", "motion": "stretches Mg–Se"}, {"frequency_cm-1": 219, "symmetry": "Ag", "relative_intensity": null, "raman_active": true, "kinetic_energy": "Mg 79%, Se 21%", "motion": "stretches Mg–Se"}, {"frequency_cm-1": 221, "symmetry": "Ag", "relative_intensity": null, "raman_active": true, "kinetic_energy": "Se 91%"}, {"frequency_cm-1": 232, "symmetry": "Eg", "relative_intensity": null, "raman_active": true, "kinetic_energy": "Mg 89%", "motion": "stretches Mg–Se"}, {"frequency_cm-1": 261, "symmetry": "Au (∥ c)", "relative_intensity": 3, "raman_active": false, "kinetic_energy": "Se 45%, Mg 44%", "motion": "stretches Mg–Se"}, {"frequency_cm-1": 340, "symmetry": "Au (∥ c)", "relative_intensity": 12, "raman_active": false, "kinetic_energy": "P 45%, Mg 30%, Se 25%", "motion": "stretches Mg–Se"}, {"frequency_cm-1": 441, "symmetry": "Eu (⊥ c)", "relative_intensity": 62, "raman_active": false, "kinetic_energy": "P 81%, Se 19%", "motion": "stretches P–Se antisymmetrically"}, {"frequency_cm-1": 453, "symmetry": "Eg", "relative_intensity": null, "raman_active": true, "kinetic_energy": "P 84%", "motion": "stretches P–Se antisymmetrically"}, {"frequency_cm-1": 495, "symmetry": "Ag", "relative_intensity": null, "raman_active": true, "kinetic_energy": "P 96%"}]}, "structure": {"cell": {"a": 6.394, "c": 20.234}, "sites": [["Mg", "6c", 0, 0, 0.1677], ["P", "6c", 0, 0, 0.4451], ["Se", "18f", 0.0016, 0.3384, 0.2514]], "relaxed_in": "r²SCAN+rVV10", "starting_structure": "a measured one from the Crystallography Open Database"}, "ground_state": {"method": "r²SCAN+rVV10", "program": "dft", "energy_above_hull_meV_per_atom": 0, "magnetic_order": "none"}, "notes_on_the_results": {"notes": ["The Born charges, as means over directions and each element's atoms, are 2.12 for Mg, 1.83 for P and −1.32 for Se."]}, "run_times": {"this_property": ["r²SCAN+rVV10 finite-difference Γ-point phonons with their ground state (10 atoms, 81 k-points): 3.2 min on 16 vCPUs (Intel Xeon).", "r²SCAN DFPT permittivity and Born charges with their ground state (10 atoms, 81 k-points, 200-point k-mesh for the field's response in a reduced basis): 2.5 min on 16 vCPUs (AMD EPYC).", "Together these used 91 vCPU-minutes."]}}